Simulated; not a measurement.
{"formula": "C10H7BF2N2O2", "space_group": "P-1", "property": "effective masses", "method": {"name": "r²SCAN+rVV10 without spin–orbit coupling or phonons, as the bare bands' conductivity masses, averaged over each edge's carriers at 300 K", "program": "The DFT code and BoltzTraP2 26.3.1"}, "notes": ["A carrier's mass is the harmonic mean over directions.", "The distance to the next band is the least at one k-point, among the states within 0.1 eV of the edge.", "Values are capped at 50 mₑ. A heavier mass is only rough, and the interpolation's noise can make it far too light.", "Coordinates of k are in the reciprocal axes of the conventional cell.", "The remaining notes are on the crystal's structure and ground state.", "In a crystal of molecules, the gap in r²SCAN+rVV10 was typically 35 to 45% narrower than by G₀W₀ in our tests."], "structure": {"cell": {"a": 7.041, "b": 8.497, "c": 9.127, "alpha": 87.51, "beta": 68.23, "gamma": 67.53}, "sites": [["C", "2i", 0.128, 0.3864, 0.1715], ["C", "2i", 0.1438, 0.2745, 0.2843], ["C", "2i", 0.2011, 0.5195, 0.1671], ["C", "2i", 0.2241, 0.9467, 0.7048], ["C", "2i", 0.2281, 0.2955, 0.3954], ["C", "2i", 0.2702, 0.856, 0.9213], ["C", "2i", 0.2738, 0.743, 0.043], ["C", "2i", 0.2782, 0.0621, 0.7623], ["C", "2i", 0.2919, 0.4297, 0.3903], ["C", "2i", 0.3085, 1.0034, 0.9024], ["H", "2i", 0.0605, 0.3755, 0.0851], ["H", "2i", 0.0919, 0.1695, 0.2872], ["H", "2i", 0.1885, 0.9354, 0.6014], ["H", "2i", 0.2416, 0.209, 0.4847], ["H", "2i", 0.2955, 0.1755, 0.7124], ["H", "2i", 0.3556, 0.4549, 0.474], ["H", "2i", 0.3504, 0.0636, 0.9805], ["B", "2i", 0.3363, 0.6981, 0.2882], ["O", "2i", 0.2173, 0.8209, 0.8005], ["O", "2i", 0.3624, 0.7727, 0.1379], ["N", "2i", 0.1953, 0.6251, 0.0513], ["N", "2i", 0.278, 0.5392, 0.2792], ["F", "2i", 0.1602, 0.8188, 0.4113], ["F", "2i", 0.4699, 0.3528, 0.6842]], "relaxed_in": "r²SCAN+rVV10", "starting_structure": "a measured one from the Crystallography Open Database"}, "values": {"electron_mass_mₑ": 5.9, "electron_masses_by_direction_mₑ": {"at 18° from b": 2.5, "at 15° from the normal to the ab plane": 16, "at 14° from a": 21}, "electron_density_of_states_mass_mₑ": 6.5, "effective_density_of_conduction_states_at_300_K_per_cm3": 4.1e+20, "conduction_bottom_at": "zone-boundary point k = (0.5, 0, 0.5)", "distance_to_the_next_conduction_band_eV": 0.23, "hole_mass_mₑ": 5.3, "hole_masses_by_direction_mₑ": {"at 4° from [1−10]": 2.0, "at 18° from [110]": 20, "at 10° from the normal to the ab plane": "over 50"}, "hole_density_of_states_mass_mₑ": 7.9, "effective_density_of_valence_states_at_300_K_per_cm3": 5.5e+20, "valence_top_at": "Γ", "distance_to_the_next_valence_band_eV": 0.22}, "ground_state": {"method": "r²SCAN+rVV10", "program": "dft", "energy_above_hull_meV_per_atom": 260, "magnetic_order": "none"}, "notes_on_the_results": {"notes": ["Holes, whose edge lies at Γ: 2.01 mₑ at 4° from [1−10], 19.8 at 18° from [110] and 67 at 10° from the normal to the ab plane, with a harmonic mean of 5.34. Their density-of-states mass, with all bands and valleys, is 7.86 mₑ. At the edge's own wavevector, the next band lies 0.46 eV lower. Among the states within 0.1 eV of the edge, that vertical distance falls to about 0.22 eV.", "The remaining notes are on the crystal's structure and ground state.", "Its volume ends 5% smaller than in the measured structure from which it began. The calculation leaves out thermal and zero-point expansion."], "on_the_method": {"known_error": "We have no test on crystals of molecules or on bands as narrow as its electrons' and holes', whose masses depend strongly on the functional, and whose real carriers often hop as small polarons."}}, "run_times": {"this_property": ["r²SCAN+rVV10 single point with band energies, 6 runs (48 atoms, 24 k-points): from 5 s (bands at 1 k-point) to 85 s (bands at 320 k-points) on 16 vCPUs, summing to 4.3 min.", "BoltzTraP2, band interpolation and Boltzmann transport (48 atoms, 4 bands, 573 irreducible k-points): 4 s on 4 vCPUs (AMD EPYC).", "Together these used 69 vCPU-minutes."]}}